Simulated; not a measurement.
{"formula": "BeTe", "space_group": "R-3m", "property": "effective masses", "method": {"name": "r²SCAN+rVV10 without spin–orbit coupling or phonons, as the bare bands' conductivity masses, averaged over each edge's carriers at 300 K", "program": "The DFT code and BoltzTraP2 26.3.1", "known_error": "In our tests against HSE06 with spin–orbit coupling, r²SCAN's mean masses were 8% off for the electrons of 12 semiconductors and 13% off for the holes of nine, which were mostly too light."}, "notes": ["A carrier's mass is the harmonic mean over directions.", "The distance to the next band is the least at one k-point, among the states within 0.1 eV of the edge.", "Spin–orbit coupling on its heavy atoms can change the masses markedly.", "Spin–orbit coupling splits a degenerate valence top, and can make the holes' density-of-states mass lighter.", "Coordinates of k are in the reciprocal axes of the conventional cell.", "The remaining notes are on the crystal's structure and ground state.", "The gap in r²SCAN+rVV10 is typically 20 to 30% too narrow, by our tests.", "With spin–orbit coupling a gap in r²SCAN+rVV10 is usually too narrow, so it needn't be nearer the real one than the gap without."], "values": {"electron_mass_mₑ": 0.37, "electron_masses_by_direction_mₑ": {"in the ab plane": 0.27, "along c": 1.7}, "electron_density_of_states_mass_mₑ": 1.3, "effective_density_of_conduction_states_at_300_K_per_cm3": 3.8e+19, "conduction_bottom_at": "zone-boundary point k = (0, 0.5, 1)", "distance_to_the_next_conduction_band_eV": 0.36, "hole_mass_mₑ": 0.51, "hole_masses_by_direction_mₑ": {"in the ab plane": 0.36, "along c": 4.4}, "hole_density_of_states_mass_mₑ": 1.5, "effective_density_of_valence_states_at_300_K_per_cm3": 4.6e+19, "valence_top_at": "Γ", "distance_to_the_next_valence_band_eV": 0.0}, "structure": {"cell": {"a": 3.953, "c": 20.874}, "sites": [["Be", "6c", 0, 0, 0.1279], ["Te", "6c", 0, 0, 0.2485]], "relaxed_in": "r²SCAN+rVV10", "starting_structure": "a calculated one from the Alexandria database"}, "ground_state": {"method": "r²SCAN+rVV10", "program": "dft", "energy_above_hull_meV_per_atom": 109, "magnetic_order": "none"}, "notes_on_the_results": {"notes": ["Two bands meet at the valence top, to within 5 meV.", "The remaining notes are on the crystal's structure and ground state.", "The crystal lies 109 meV per atom above another structure of this formula, one from the Materials Project in space group F-43m."]}, "run_times": {"this_property": ["r²SCAN+rVV10 single point with band energies, 7 runs (4 atoms, 108 k-points): from 5 s (bands at 1 k-point) to 10 s (bands at 320 k-points) on 4 vCPUs, summing to 54 s.", "BoltzTraP2, band interpolation and Boltzmann transport (4 atoms, 5 bands, 812 irreducible k-points): 42 s on 4 vCPUs (AMD EPYC).", "Together these used 6.4 vCPU-minutes."]}}